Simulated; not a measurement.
{"material": "amorphous SiO₂/largely crystalline HfO₂ with an oxide layer of 50% Be and 50% Zr", "family": "dipole layers between amorphous silica and largely crystalline hafnia", "design": {"dopant": "Zr", "codopant": "Be", "share": 50}, "added_cations_1e14_per_cm2": {"Be": 3.63, "Zr": 3.63}, "method": "Learned potentials made this structure. NEP89 quenched the two films, and PET-MAD relaxed them, and then, with every mass set to 25 u, melted the middle of the stack at 5000 K, held it at 3200 K for 4.5 ps, cooled it to 1400 K in 9 ps and then to 100 K, and relaxed it. r²SCAN at 500 eV (PAW, Γ point, dipole correction) then relaxed it for up to 12 steps, towards 0.12 eV/Å. Atoms tagged 0 stayed where the potentials put them, and those tagged 2 moved as one body. The undoped stacks' and crystalline oxides' values were calculated beforehand in the DFT code, with the same PAW files. A threshold shift is the vacuum step of a blank, which is the same stack with a layer of HfO₂, less this stack's.", "check_against_measurements": "This method missed its check: for six elements, differences between mean shifts were 0.32 V off, where 0.25 was allowed and predicting no change gives 0.44. That supports a large change's direction, and not its size. The other quantities are unchecked. No measured shift was compared for Be. No measured shift was compared for Zr.", "limits": "There is no silicon channel, gate metal or fixed charge, and the layer was put at the interface by hand. The potentials have no explicit long-range electrostatics. PET-MAD's energies favour large dipoles more than r²SCAN's do, so it probably exaggerates differences between layers. The slab's free faces can set its gap. The melt's height is fixed by an assumed volume for each oxide, which the added thickness mostly repeats.", "note": "This is one small glass. Its step scatters from glass to glass by 0.6 to 1.2 V, depending on the layer, so only the mean of many is a prediction. A state's shares are as the DFT code divides it among the atoms, and another division would give other shares.", "zero_of_the_shifts": "The blank only adds HfO₂ to HfO₂, which should shift nothing, yet its vacuum step lies 0.26 ± 0.05 V from that of the stack with no layer, for an unknown cause. So the zero of these shifts is unsure by about that much, and those from the blank were mostly more negative than the measured ones.", "threshold_shift_of_all_cells_V": {"mean": 0.034, "standard_error": 0.067, "cells": 128, "mean_from_the_stack_with_no_layer": 0.299}, "r2SCAN": {"vacuum_step_hafnia_less_silica_eV": -0.346, "slab_gap_eV": 3.435, "highest_filled_state_shares": {"Si": 0.0, "O": 0.94, "Hf": 0.06, "Zr": 0.0, "Be": 0.0}, "lowest_empty_state_shares": {"Si": 0.01, "O": 0.4, "Hf": 0.58, "Zr": 0.01, "Be": 0.01}, "threshold_shift_V": -0.275, "largest_force_left_eV_per_angstrom": 0.112, "dopants": {"Be": {"effective_coordination_number": 3.32, "oxygen_bond_angstrom": 1.605, "share_of_its_oxygens_on_Si": 0.54, "share_of_its_oxygens_on_Hf": 0.62}, "Zr": {"effective_coordination_number": 5.94, "oxygen_bond_angstrom": 2.103, "share_of_its_oxygens_on_Si": 0.43, "share_of_its_oxygens_on_Hf": 0.67}}, "Si_O_Si_bridges": 38, "oxygens_on_one_Si": 19, "O_O_bonds": 0}, "structure_from_the_learned_potentials": {"cell_angstrom": [10.5, 10.5, 29.0], "elements": "Si O O Si Si O O O O Si O O O Si O Si O Si O O O O Si O Si Si Si Si O O Si O O O Si Si Si Si O O O O Si O O O Si O O O O O O O O Si O O O O O O O O O Si O Si O Si O Si O O O Hf O O Hf O Hf Hf Hf O O Hf Hf O Hf O O O Hf O Hf O O O O O Hf Hf O O Hf O Hf O O O O O O Hf Hf O O Hf O O O O O Hf O Hf O O O Hf O Hf O O O Hf Hf O O Hf O O O O Zr Zr O O Be O O O O Be O Be O Zr O O O O Zr Be", "tags": "01111010111010101101110001110011001101001000010100111111110111100010000121221121212121122221121111212221221111211112212212112222221221121211212111111111111111111111", "positions_angstrom": [[6.169, 8.598, 8.703], [2.53, 0.547, 12.536], [9.976, 2.849, 10.324], [8.26, 9.744, 10.412], [8.046, 3.175, 15.507], [3.147, 6.063, 6.943], [10.176, 5.851, 14.644], [7.966, 6.501, 6.2], [5.614, 8.243, 10.128], [8.862, 9.29, 15.047], [7.189, 4.366, 14.838], [3.481, 0.656, 8.363], [6.35, 4.808, 12.275], [1.668, 5.991, 7.634], [10.463, 8.95, 15.102], [1.436, 3.488, 6.334], [1.931, 8.543, 13.149], [3.547, 1.181, 13.722], [7.749, 8.847, 8.894], [2.36, 4.679, 16.077], [4.861, 1.622, 10.319], [1.988, 8.655, 10.726], [9.06, 3.06, 6.68], [9.16, 4.525, 7.324], [2.323, 1.757, 8.551], [8.883, 3.325, 11.43], [6.553, 4.835, 10.702], [2.245, 6.984, 10.651], [2.502, 4.258, 5.321], [5.231, 5.897, 5.543], [8.358, 7.307, 9.731], [7.783, 3.852, 10.369], [0.892, 1.212, 9.072], [1.892, 6.64, 9.113], [4.947, 7.878, 11.564], [10.284, 4.447, 13.908], [6.396, 6.218, 6.687], [2.624, 9.463, 12.011], [6.425, 4.864, 7.625], [9.197, 1.808, 7.713], [3.214, 2.617, 14.383], [5.918, 7.503, 7.543], [6.14, 3.351, 7.048], [2.119, 2.193, 6.998], [5.834, 2.175, 8.117], [2.922, 3.017, 9.35], [3.899, 4.96, 5.971], [3.815, 6.808, 11.104], [10.445, 3.09, 5.74], [4.702, 3.563, 6.298], [0.377, 5.81, 17.831], [3.312, 3.613, 11.778], [1.514, 5.866, 11.525], [9.612, 4.381, 12.424], [7.222, 6.286, 10.187], [4.103, 3.13, 10.461], [5.193, 4.289, 10.017], [9.144, 0.412, 9.851], [7.493, 2.953, 6.165], [8.381, 6.18, 17.22], [8.978, 8.308, 10.847], [8.238, 2.175, 12.338], [1.459, 4.249, 13.587], [9.209, 6.753, 8.531], [0.376, 6.528, 6.713], [5.028, 0.92, 8.782], [8.639, 10.278, 16.296], [9.854, 1.72, 9.196], [5.696, 10.062, 8.282], [9.309, 6.097, 7.083], [1.32, 4.409, 7.694], [2.781, 4.134, 14.643], [7.324, 10.036, 21.861], [7.208, 8.397, 17.922], [2.07, 2.301, 23.627], [5.574, 3.672, 22.151], [3.808, 5.767, 17.955], [3.973, 8.374, 15.187], [3.826, 6.256, 23.254], [1.977, 8.618, 20.019], [2.074, 3.671, 22.154], [7.058, 0.842, 13.098], [9.073, 8.923, 22.154], [5.101, 1.093, 13.344], [5.576, 5.111, 23.677], [5.543, 9.84, 18.294], [0.368, 7.161, 19.576], [7.322, 7.511, 21.67], [0.326, 6.258, 23.254], [0.321, 7.51, 21.669], [9.074, 7.552, 23.627], [5.576, 8.621, 20.002], [2.014, 8.988, 14.969], [5.575, 10.361, 23.677], [0.372, 1.941, 19.572], [7.098, 10.261, 11.332], [9.598, 3.32, 14.879], [8.907, 3.412, 19.943], [2.071, 7.551, 23.629], [0.363, 3.298, 18.096], [2.073, 8.922, 22.155], [7.325, 6.257, 23.253], [3.818, 7.51, 21.671], [5.833, 10.165, 16.17], [0.324, 1.008, 23.252], [0.324, 10.035, 21.863], [7.202, 2.05, 19.585], [3.543, 3.057, 17.972], [0.124, 8.42, 17.932], [2.063, 3.354, 20.061], [0.32, 2.259, 21.668], [8.258, 9.906, 13.722], [9.062, 0.914, 19.737], [3.802, 6.592, 16.194], [7.364, 7.213, 19.601], [9.074, 10.361, 23.677], [3.817, 2.259, 21.668], [3.891, 1.994, 19.547], [0.325, 4.787, 21.864], [2.074, 10.36, 23.678], [3.282, 0.164, 15.006], [5.571, 2.302, 23.623], [5.781, 6.109, 19.606], [4.014, 7.043, 19.561], [2.076, 5.109, 23.679], [3.824, 1.008, 23.252], [9.071, 2.302, 23.623], [3.824, 4.786, 21.864], [5.571, 7.552, 23.625], [9.074, 3.673, 22.151], [8.072, 3.28, 17.15], [7.324, 1.009, 23.25], [3.823, 10.035, 21.864], [3.778, 0.388, 18.072], [2.098, 0.826, 19.901], [5.573, 8.923, 22.153], [2.111, 9.884, 18.522], [7.319, 2.262, 21.667], [5.631, 3.265, 19.986], [9.078, 9.962, 18.34], [9.075, 5.111, 23.677], [9.05, 8.688, 19.987], [7.325, 4.788, 21.861], [0.416, 0.427, 18.053], [10.164, 6.998, 16.25], [2.192, 4.456, 18.262], [8.282, 7.83, 15.451], [3.844, 8.357, 17.969], [4.599, 9.758, 15.428], [4.224, 9.262, 12.002], [4.009, 5.258, 14.378], [7.232, 0.68, 17.979], [1.82, 7.325, 16.025], [7.27, 7.232, 16.588], [5.59, 0.763, 19.791], [7.176, 0.552, 16.32], [2.098, 6.081, 19.732], [9.225, 4.573, 18.267], [9.1, 6.08, 19.769], [5.871, 7.371, 12.76], [5.87, 6.648, 15.928], [7.374, 1.713, 15.132], [6.012, 5.739, 14.012], [2.124, 4.577, 12.032]]}, "structure_after_r2SCAN": {"cell_angstrom": [10.5, 10.5, 29.0], "elements": "Si O O Si Si O O O O Si O O O Si O Si O Si O O O O Si O Si Si Si Si O O Si O O O Si Si Si Si O O O O Si O O O Si O O O O O O O O Si O O O O O O O O O Si O Si O Si O Si O O O Hf O O Hf O Hf Hf Hf O O Hf Hf O Hf O O O Hf O Hf O O O O O Hf Hf O O Hf O Hf O O O O O O Hf Hf O O Hf O O O O O Hf O Hf O O O Hf O Hf O O O Hf Hf O O Hf O O O O Zr Zr O O Be O O O O Be O Be O Zr O O O O Zr Be", "tags": "01111010111010101101110001110011001101001000010100111111110111100010000121221121212121122221121111212221221111211112212212112222221221121211212111111111111111111111", "positions_angstrom": [[6.169, 8.598, 8.703], [2.52, 0.506, 12.446], [9.937, 2.836, 10.332], [8.276, 9.721, 10.398], [7.937, 3.008, 15.452], [3.147, 6.063, 6.943], [10.083, 5.682, 14.695], [7.966, 6.501, 6.2], [5.612, 8.219, 10.131], [8.741, 9.09, 15.095], [7.072, 4.2, 14.788], [3.481, 0.656, 8.363], [6.28, 4.761, 12.281], [1.668, 5.991, 7.634], [10.352, 8.785, 15.182], [1.436, 3.488, 6.334], [1.819, 8.537, 13.15], [3.506, 1.076, 13.681], [7.749, 8.847, 8.894], [2.194, 4.43, 16.11], [4.856, 1.62, 10.313], [1.995, 8.602, 10.726], [9.06, 3.06, 6.68], [9.16, 4.525, 7.324], [2.323, 1.757, 8.551], [8.818, 3.243, 11.446], [6.52, 4.801, 10.717], [2.247, 6.938, 10.657], [2.502, 4.258, 5.321], [5.231, 5.897, 5.543], [8.352, 7.281, 9.742], [7.714, 3.776, 10.392], [0.892, 1.212, 9.072], [1.892, 6.64, 9.113], [4.94, 7.812, 11.571], [10.199, 4.306, 13.914], [6.396, 6.218, 6.687], [2.595, 9.406, 12.019], [6.425, 4.864, 7.625], [9.197, 1.808, 7.713], [3.147, 2.491, 14.363], [5.918, 7.503, 7.543], [6.14, 3.351, 7.048], [2.119, 2.193, 6.998], [5.834, 2.175, 8.117], [2.918, 3.018, 9.342], [3.899, 4.96, 5.971], [3.82, 6.75, 11.073], [10.445, 3.09, 5.74], [4.702, 3.563, 6.298], [0.22, 5.514, 17.866], [3.295, 3.587, 11.779], [1.516, 5.82, 11.534], [9.528, 4.316, 12.432], [7.234, 6.241, 10.197], [4.091, 3.123, 10.463], [5.165, 4.285, 9.996], [9.155, 0.391, 9.834], [7.493, 2.953, 6.165], [8.245, 5.977, 17.315], [8.99, 8.286, 10.836], [8.212, 2.061, 12.34], [1.373, 4.127, 13.578], [9.209, 6.753, 8.531], [0.376, 6.528, 6.713], [5.028, 0.92, 8.782], [8.464, 10.051, 16.355], [9.854, 1.72, 9.196], [5.696, 10.062, 8.282], [9.309, 6.097, 7.083], [1.32, 4.409, 7.694], [2.679, 3.991, 14.664], [7.122, 9.628, 21.923], [7.046, 8.144, 17.975], [1.868, 1.892, 23.689], [5.372, 3.264, 22.214], [3.673, 5.384, 18.007], [3.832, 8.216, 15.265], [3.624, 5.847, 23.316], [1.811, 8.225, 20.07], [1.872, 3.262, 22.216], [7.026, 0.721, 13.12], [8.871, 8.514, 22.216], [5.069, 1.006, 13.323], [5.374, 4.702, 23.74], [5.349, 9.505, 18.318], [0.214, 6.785, 19.644], [7.12, 7.102, 21.732], [0.124, 5.849, 23.316], [0.119, 7.101, 21.732], [8.872, 7.144, 23.689], [5.39, 8.244, 20.042], [1.901, 8.838, 14.998], [5.374, 9.952, 23.739], [0.135, 1.626, 19.622], [7.097, 10.208, 11.308], [9.496, 3.145, 14.829], [8.71, 3.037, 19.956], [1.869, 7.142, 23.691], [0.175, 2.994, 18.148], [1.871, 8.513, 22.218], [7.124, 5.849, 23.315], [3.616, 7.101, 21.733], [5.673, 9.985, 16.209], [0.122, 0.6, 23.314], [0.122, 9.627, 21.926], [6.983, 1.7, 19.677], [3.326, 2.655, 18.013], [-0.019, 8.134, 18.037], [1.867, 2.975, 20.107], [0.118, 1.85, 21.73], [8.148, 9.716, 13.761], [8.84, 0.535, 19.847], [3.674, 6.441, 16.345], [7.208, 6.876, 19.64], [8.872, 9.952, 23.74], [3.615, 1.85, 21.73], [3.652, 1.6, 19.599], [0.124, 4.378, 21.926], [1.872, 9.951, 23.74], [3.195, 0.006, 14.908], [5.369, 1.894, 23.685], [5.65, 5.729, 19.662], [3.882, 6.639, 19.626], [1.875, 4.701, 23.741], [3.622, 0.6, 23.314], [8.869, 1.894, 23.685], [3.622, 4.377, 21.926], [5.37, 7.143, 23.688], [8.872, 3.264, 22.214], [7.954, 3.109, 17.077], [7.123, 0.6, 23.312], [3.621, 9.626, 21.926], [3.518, -0.048, 18.116], [1.849, 0.454, 19.972], [5.371, 8.514, 22.215], [1.818, 9.536, 18.607], [7.117, 1.853, 21.729], [5.396, 2.877, 20.057], [8.849, 9.65, 18.422], [8.873, 4.702, 23.74], [8.845, 8.324, 20.044], [7.123, 4.379, 21.924], [0.172, 0.139, 18.126], [10.054, 6.784, 16.327], [2.032, 4.106, 18.286], [8.18, 7.616, 15.501], [3.777, 7.905, 17.975], [4.459, 9.604, 15.426], [4.191, 9.162, 12.061], [3.88, 5.131, 14.418], [7.05, 0.422, 18.036], [1.695, 7.155, 16.068], [7.158, 7.008, 16.643], [5.366, 0.379, 19.82], [7.024, 0.339, 16.371], [1.929, 5.693, 19.779], [9.057, 4.277, 18.301], [8.933, 5.717, 19.845], [5.828, 7.281, 12.786], [5.75, 6.467, 15.984], [7.289, 1.528, 15.119], [5.886, 5.627, 14.051], [2.098, 4.524, 12.056]]}, "run_times": ["melt and quench of 2 cells with the learned potential PET-MAD, 64 runs (164 atoms): 2,131 to 5,766 s each on 4 vCPUs (AMD EPYC, Intel Xeon).", "r²SCAN relaxation, 128 runs (164 atoms): 101 to 643 s each on 16 vCPUs (AMD EPYC, Intel Xeon).", "HSE06 single point, 4 runs (164 atoms): 531 to 794 s each on 16 vCPUs (AMD EPYC, Intel Xeon)."]}